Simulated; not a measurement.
{"formula": "CoO2", "space_group": "P-3m1", "property": "band gap", "method": {"name": "HSE06, without phonons or spin–orbit coupling", "program": "dft", "known_error": "In our tests on 44 magnetic insulators of 3d metals, HSE06 missed the measured gap, mostly an edge of absorption, by 0.7 eV on average, and was usually too wide."}, "notes": ["Whether the gap is direct is judged in the zone of the magnetic cell, which is twice as large as the crystal's primitive cell and folds its bands.", "The remaining notes are on the crystal's structure and ground state.", "A real form can lie above another if it is made at high pressure or temperature. DFT can also misrank two forms, as r²SCAN puts rutile above anatase, and hcp Co above bcc.", "r²SCAN+U+rVV10 can choose the wrong magnetic order, or give one to a crystal that really has none."], "caution": "The crystal's structure or ground state is in some doubt; see the notes after the results.", "structure": {"cell": {"a": 2.803, "c": 4.345}, "sites": [["Co", "1a", 0, 0, 0], ["O", "2d", "1/3", "2/3", 0.2145]], "relaxed_in": "r²SCAN+U+rVV10 (U = 2.3 eV on Co)", "starting_structure": "a calculated one from the Materials Project"}, "values": {"band_gap_eV": 2.11, "gap_type": "indirect", "least_direct_gap_eV": 2.7, "sizes_of_the_largest_moments_within_atomic_spheres_μB": {"Co": 1.03}}, "ground_state": {"method": "r²SCAN+U+rVV10", "program": "dft", "energy_above_hull_meV_per_atom": 201, "band_gap_eV": 1.29, "magnetic_order": "antiferromagnetic", "kind_of_order_is_decided_in_this_method": false}, "notes_on_the_results": {"notes": ["The remaining notes are on the crystal's structure and ground state.", "Another structure of this formula, one from our own calculations in space group Pnnm, lies 86 meV per atom below the crystal.", "The magnetic order is undecided, since the states that were compared may fill their orbitals differently.", "In its magnetic order, a distortion strains the crystal by up to 0.9%, which is averaged out in the structure that is given."]}, "run_times": {"this_property": ["HSE06 single point with band energies (6 atoms, 135 k-points, bands at 9 k-points, spin-polarised): 19 s on 16 vCPUs (AMD EPYC)."]}}